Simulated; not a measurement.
{"formula": "TaNb2VSe8", "space_group": "R3m", "property": "magnetic ground state among collinear orders", "method": {"name": "r²SCAN+rVV10", "program": "dft", "known_error": "On metals of V to Ni other than oxides and halides in our tests, it told rightly whether a magnet has a net moment or is an antiferromagnet in 82 of 96, made strong magnets' net moments 14% too large on average, and gave moments to 13 of 22 that have no magnetic order. Its competing phases and elements may have used any of our builds. Put on one zero, their energies agreed within 0.13 meV per atom in nine of ten, but about one magnetic run in fifty ended in another state."}, "notes": ["The moments are spins alone, and a site's is that within a sphere whose radius is about 0.4 of its atom's shortest bond.", "A label such as Nb1 counts that element's sites, in the structure's order.", "The values with spin–orbit coupling rest on a further run, with no atom moved and the spins started along c. All the others leave it out.", "Moments that are too large can reverse the polarisation's sign, as they do in iron.", "In our tests, without rVV10, r²SCAN made most magnetic metals' net moments too large, a few by over half. A weak moment can be several times too large, and even a large one may not be real.", "Without a U, r²SCAN+rVV10 can turn an insulating sulfide or selenide with moments into a metal, as r²SCAN did GaV₄S₈ in our tests, though most such metals had no gap in HSE06 either."], "caution": "Some of these results are doubtful; see the notes after them.", "structure": {"cell": {"a": 3.441, "c": 77.075}, "sites": [["Ta", "3a", 0, 0, 0], ["Nb", "3a", 0, 0, 0.249], ["Nb", "3a", 0, 0, 0.4982], ["V", "3a", 0, 0, 0.7493], ["Se", "3a", 0, 0, 0.0625], ["Se", "3a", 0, 0, 0.1029], ["Se", "3a", 0, 0, 0.3117], ["Se", "3a", 0, 0, 0.355], ["Se", "3a", 0, 0, 0.5606], ["Se", "3a", 0, 0, 0.6042], ["Se", "3a", 0, 0, 0.8098], ["Se", "3a", 0, 0, 0.8533]], "relaxed_in": "r²SCAN+rVV10", "starting_structure": "a calculated one, made by putting other elements into a structure from the Materials Project or the Crystallography Open Database and relaxing it with the learned potential PET-OMat"}, "values": {"magnetic_order": "ferromagnetic", "kind_of_order_is_decided_in_this_method": false, "net_moment_μB_per_formula_unit": 3.56, "magnetisation_T": 0.16, "site_moments_μB": {"Ta": 0.39, "Nb1": 0.53, "Nb2": 0.52, "V": 1.14, "Se1": -0.12, "Se2": -0.12}, "spin_polarisation_at_fermi_level_percent": -42, "with_spin_orbit": {"sizes_of_spin_moments_μB": {"Ta": 0.31, "Nb": 0.52, "V": 1.14}, "net_spin_moment_μB_per_formula_unit": 3.39}, "without_it_on_the_same_k_points": {"sizes_of_spin_moments_μB": {"Ta": 0.41, "Nb": 0.53, "V": 1.14}, "net_spin_moment_μB_per_formula_unit": 3.59}, "list_of_orders": [{"order": "parallel spins", "energy_meV_per_magnetic_atom": 0}, {"order": "spins opposed in none of the Nb2–V pairs at 6.64 Å, none of the Ta–V pairs at 6.67 Å, none of the Nb1–Nb2 pairs at 6.79 Å and all of the Nb1–Ta pairs at 6.80 Å", "energy_meV_per_magnetic_atom": 0.5}, {"order": "spins opposed in none of the Nb2–V pairs at 6.64 Å, none of the Ta–V pairs at 6.67 Å, all of the Nb1–Nb2 pairs at 6.79 Å and none of the Nb1–Ta pairs at 6.80 Å", "energy_meV_per_magnetic_atom": 0.6}, {"order": "Nb and V opposed to Ta (spins opposed in none of the Nb2–V pairs at 6.64 Å, all of the Ta–V pairs at 6.67 Å, none of the Nb1–Nb2 pairs at 6.79 Å and all of the Nb1–Ta pairs at 6.80 Å)", "energy_meV_per_magnetic_atom": 1.2}, {"order": "Ta and Nb opposed to V (spins opposed in all of the Nb2–V pairs at 6.64 Å, all of the Ta–V pairs at 6.67 Å, none of the Nb1–Nb2 pairs at 6.79 Å and none of the Nb1–Ta pairs at 6.80 Å)", "energy_meV_per_magnetic_atom": 1.4}, {"order": "Nb opposed to Ta and V (spins opposed in all of the Nb2–V pairs at 6.64 Å, none of the Ta–V pairs at 6.67 Å, none of the Nb1–Nb2 pairs at 6.79 Å and all of the Nb1–Ta pairs at 6.80 Å)", "energy_meV_per_magnetic_atom": 1.6}]}, "ground_state": {"method": "r²SCAN+rVV10", "program": "dft", "energy_above_hull_meV_per_atom": 19}, "notes_on_the_results": {"notes": ["By their coarse meshes of k-points, the list's energies can be several meV off.", "The polarisation is averaged over about 0.1 eV, and is negative since it favours the minority spin.", "The crystal's relaxation moved far from the starting structure.", "The magnetic order is undecided, since the lowest states are too close to rank with confidence. One of them has opposed spins and no net moment, and the values are for another.", "This is the lowest state found from 38 collinear starts. The list's distances and energies, per Ta or Nb or V atom, are from rougher runs with fewer k-points, on the structure relaxed from parallel spins. With the two compared states relaxed and with the full k-points, the best other state lies 0.5 meV per Ta or Nb or V atom higher. The list leaves out further states, from +0.7 up.", "It isn't a half-metal: the minority spin has a gap of 0.11 eV, but the Fermi level lies 0.13 eV above it."]}}